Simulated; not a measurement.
{"formula": "Y2NiGa", "space_group": "P2_1/m", "property": "plasma frequency and Fermi velocity", "method": {"name": "r²SCAN", "program": "The DFT code and BoltzTraP2 26.3.1", "known_error": "In our tests on 28 metals, its plasma frequencies missed the measured ones by 13% in the median and were mostly too high, most of all in the magnets Fe and FeSn, at 1.7 and 2.6 times the measured."}, "notes": ["BoltzTraP2 interpolated the bands from 2358 irreducible k-points. The sums over the Fermi surface are at 300 K, without spin–orbit coupling. The plasma frequency is Drude's, unscreened. All electrons are taken to have one mean free path λ, which isn't calculated. Correlations that make electrons heavier are left out."], "structure": {"cell": {"a": 5.893, "b": 4.313, "c": 7.424, "beta": 112.05}, "sites": [["Y", "2e", 0.1759, 0.25, 0.4146], ["Y", "2e", 0.7252, 0.25, 0.9321], ["Ni", "2e", 0.174, 0.25, 0.7882], ["Ga", "2e", 0.6231, 0.25, 0.2897]], "relaxed_in": "r²SCAN", "starting_structure": "a calculated one from the Alexandria database"}, "values": {"plasma_frequency_eV": 2.69, "rms_fermi_velocity_1e5_m_per_s": 2.99, "resistivity_times_mean_free_path_1e-16_ohm_m2": 21.9, "lowest_plasma_frequency_eV": 2.13, "highest_plasma_frequency_eV": 3.13, "resistivity_times_mean_free_path_along_best_axis_1e-16_ohm_m2": 17.0, "resistivity_times_mean_free_path_along_worst_axis_1e-16_ohm_m2": 31.5}, "ground_state": {"method": "r²SCAN", "program": "dft", "energy_above_hull_meV_per_atom": 43, "magnetic_order": "none"}, "notes_on_the_results": {"notes": ["The plasma frequency is 3.13 eV along b, 2.72 at 16° from [101] and 2.13 at 2° from [10−1], with a root mean square of 2.69. On their own k-mesh, these sums have 0.68 states per eV and atom at the Fermi level.", "The resistivity times λ is 17.0 × 10⁻¹⁶ Ω m² along b, 21.5 at 21° from [101] and 31.5 at 7° from [10−1], with a harmonic mean of 21.9."]}, "run_times": {"this_property": ["r²SCAN single point with band energies, 8 runs (8 atoms, 270 k-points): from 10 s (bands at 126 k-points) to 26 s (bands at 1,179 k-points) on 16 vCPUs (AMD EPYC), summing to 2.2 min.", "BoltzTraP2, band interpolation and Boltzmann transport, 4 runs (8 atoms, 7 bands): from 4 s (126 irreducible k-points) to 30 s (2,358 irreducible k-points) on 4 vCPUs (AMD EPYC), summing to 44 s.", "Together these used 39 vCPU-minutes."]}}